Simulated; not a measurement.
{"formula": "TaNi2Se6", "space_group": "C2/m", "property": "orbital make-up of the electronic states", "method": {"name": "r²SCAN+rVV10, with Löwdin's projections of the states", "program": "our DFT code", "known_error": "In our tests on 61 crystals, our DFT code and VASP agreed within 0.05 eV on a centre and 1 point on a share nine times in ten, but another choice of orbitals often changes a share by 10 to 60% of itself, and typically moves a centre by 0.1 eV, or by 0.3 for an early metal's d and 0.7 for a metal's p."}, "notes": ["Our DFT code projects the states on free atoms' orbitals, made orthogonal by Löwdin's method, and our own script averages over energy, so counts and shares are approximate.", "A shell's centre is the mean energy of the middle 80% of its filled states, over all its element's atoms, and its marks are the means around their 10% and 90% points. Its count includes its share of the bonds, so a formally empty shell has one too.", "Energies are from the Fermi level, and states are counted down to −12 eV, or −17 for Ta 5d and Se 4p. A shell may have gaps between its marks, so its centre is a mean and needn't be a level. Weight in a distant band can pull a mark far out, and the centre too.", "Densities of states are of both spins, and are converged to about 5%, except beside narrow peaks and in dips. Those at the Fermi level are averaged over about 0.1 eV, so beside a steep edge they take in its tail.", "The rest of the states lies in shells that aren't named, such as most elements' outer s, or in no orbital, as between the atoms. Most metals' empty p shells aren't projected on, so their neighbours' counts and shares take in part of that weight.", "These states are calculated without spin–orbit coupling, which would split Se 4p and Ta 5d.", "The remaining notes are on the crystal's structure and ground state.", "Without a U, r²SCAN+rVV10 can turn an insulating sulfide or selenide with moments into a metal, as r²SCAN did GaV₄S₈ in our tests, though most such metals had no gap in HSE06 either.", "r²SCAN+rVV10 can give a metal moments that are too large, or that the real one lacks, and can choose the wrong order."], "caution": "The crystal's structure or ground state is in some doubt; see the notes after the results.", "values": {"filled_shells": {"Ni 3d": {"electrons_per_atom": 8.6, "centre_eV": -3.03, "lower_mark_eV": -4.6, "upper_mark_eV": -1.7}, "Ta 5d": {"electrons_per_atom": 3.7, "centre_eV": null, "lower_mark_eV": null, "upper_mark_eV": -1.0}, "Se 4p": {"electrons_per_atom": 4.4, "centre_eV": -3.63, "lower_mark_eV": -5.9, "upper_mark_eV": -1.2}}, "states_at_the_fermi_level_per_eV_per_atom": 0.35, "mean_states_per_eV_per_atom_in_ranges_from_the_fermi_level": {"−1.5 to 0 eV": 0.4, "−0.3 to 0 eV": 0.38, "0 to 0.3 eV": 0.69, "0 to 1.5 eV": 0.7}, "shares_at_the_fermi_level_percent": {"Se 4p": 58, "Ni 3d": 23, "Ta 5d": 15, "the rest": 4}, "states_at_the_fermi_level_per_eV_per_atom_of_its_element": {"Ni 3d": 0.36, "Ta 5d": 0.47, "Se 4p": 0.3}}, "structure": {"cell": {"a": 13.384, "b": 3.522, "c": 8.146, "beta": 106.21}, "sites": [["Ni", "4i", 0.3335, 0, 0.6718], ["Ta", "2a", 0, 0, 0], ["Se", "4i", 0.1563, 0, 0.5199], ["Se", "4i", 0.1967, 0, 0.1396], ["Se", "4i", 0.4766, 0, 0.218]], "relaxed_in": "r²SCAN+rVV10", "starting_structure": "a calculated one from the Alexandria database"}, "ground_state": {"method": "r²SCAN+rVV10", "program": "our DFT code", "energy_above_hull_meV_per_atom": 79, "magnetic_order": "ferromagnetic", "kind_of_order_is_decided_in_this_method": false}, "notes_on_the_results": {"notes": ["Part of Ta 5d lies far down, among the s bands, which pull its lower mark down to −9.9 eV, and can pull its centre too, which comes out at −3.79 eV, so neither is given as a value.", "Within 1.5 eV of the Fermi level the density of states, per eV and atom and averaged over about 0.1 eV, is highest (0.87) at +0.55 eV. Within 1.5 eV of the Fermi level it is lowest (0.27) at −0.50 eV.", "The remaining notes are on the crystal's structure and ground state.", "The magnetic order is undecided, since the lowest states are too close to rank with confidence."]}, "run_times": {"this_property": ["Our DFT code, r²SCAN+rVV10 single point with density of states (9 atoms, 605 k-points, 3,249-point k-mesh for the density of states, spin-polarised): 2.1 min on 16 vCPUs (AMD EPYC)."]}}